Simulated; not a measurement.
{"formula": "Cs3MoF6", "space_group": "I4/mmm", "property": "relaxed structure and formation energy", "method": {"name": "r²SCAN+U (U = 2.7 eV on Mo)", "program": "dft", "known_error": "On oxides and halides with a U in our tests, it missed measured formation enthalpies by 0.03 eV per atom and volumes by 1% on average. Its competing phases and elements may have used any of our builds. Put on one zero, their energies agreed within 0.13 meV per atom in nine of ten, but about one magnetic run in fifty ended in another state."}, "notes": ["A learned potential took the relaxation's first steps, and DFT finished it. No distortion of lower symmetry was looked for, except any that an order of spins or orbitals brings, so the crystal may be unstable against one.", "The hull is built from a list of measured and predicted phases of these elements, in the same method. Most of those were relaxed by a learned potential and then loosely by DFT, which in a few left the potential's cell as it was.", "The energies of the metals with a U, and of O₂, F₂ and Cl₂, each have a shift that is fitted to measured formation enthalpies.", "In our tests on fluorides of Cr and Co, the method favoured the metal's higher valence by about 0.2 eV per metal atom, which bears on the energy above the hull.", "A label such as Cs1 counts that element's sites, in the structure's order.", "The formation energy is relative to bcc Cs, Mo's fitted energy and F₂'s fitted energy.", "The gap in r²SCAN+U may be too narrow, but a U on Mo or W can also open a gap in a crystal that is really a metal.", "r²SCAN+U can choose the wrong magnetic order, or give one to a crystal that really has none."], "caution": "Some of these results are doubtful; see the notes after them.", "structure": {"cell": {"a": 6.775, "c": 10.112}, "sites": [["Cs", "2a", 0, 0, 0], ["Cs", "4d", 0, 0.5, 0.25], ["Mo", "2b", 0, 0, 0.5], ["F", "4e", 0, 0, 0.2906], ["F", "8j", 0.1978, 0.5, 0]], "relaxed_in": "r²SCAN+U (U = 2.7 eV on Mo)", "before_relaxation": {"source": "a calculated one from the Alexandria database", "space_group": "I4/mmm", "cell": {"a": 7.037, "c": 10.081}, "sites": [["Cs", "2a", 0, 0, 0], ["Cs", "4d", 0, 0.5, 0.25], ["Mo", "2b", 0, 0, 0.5], ["F", "4e", 0, 0, 0.2866], ["F", "8j", 0.2026, 0.5, 0]]}}, "values": {"formation_energy_eV_per_atom": -2.919, "energy_above_hull_meV_per_atom": 50, "band_gap_eV": 3.11, "gap_is_direct": true, "least_direct_gap_eV": 3.11, "density_g_per_cm3": 4.35, "volume_Å3_per_atom": 23.21, "magnetic_order": "ferromagnetic", "kind_of_order_is_decided_in_this_method": false, "net_moment_μB_per_formula_unit": 3.0, "dimensions_of_bonding": 3, "is_polar": false, "nearest_neighbours_Å": {"Mo–F": 2.05, "Cs–F": 2.86}, "neighbours": {"Cs1": "10 F (2 at 2.94 and 8 at 3.64 Å, the nearest two 180° apart)", "Cs2": "8 F (4 at 2.86 and 4 at 3.41 Å)", "Mo": "6 F (4 at 2.05 and 2 at 2.12 Å) [MoF₆ octahedron]", "F1": "1 Mo at 2.12 Å and 5 Cs (1 at 2.94 and 4 at 3.41 Å)", "F2": "1 Mo at 2.05 Å and 4 Cs (2 at 2.86 and 2 at 3.64 Å)"}, "lowest_mixture_of_other_formulas": [{"formula": "Cs2MoF5", "space_group": "P4/mmm", "share_of_atoms": 0.8, "formation_energy_eV_per_atom": -2.971, "structure_is_from": "Alexandria"}, {"formula": "CsF", "space_group": "Fm-3m", "share_of_atoms": 0.2, "formation_energy_eV_per_atom": -2.867, "structure_is_from": "the Materials Project"}], "energy_above_that_mixture_meV_per_atom": 31}, "notes_on_the_results": {"notes": ["Another state ties with parallel spins, which are shown by convention.", "The lowest orders that were compared lie within 1 meV per magnetic atom of each other, so in this method the crystal would order only below about 10 K, if at all, unless other pairs of spins couple more strongly.", "The crystal lies 50 meV per atom above another structure of this formula, one built by analogy with a form of Rb₃MoF₆, in space group Fm-3m. That structure has a formation energy of −2.969 eV per atom and 22.7 Å³ per atom, and is listed with 10 atoms in its primitive cell. On its own mesh of k-points, that structure's gap is 3.8 eV in r²SCAN+U (a full calculation may find another magnetic order, and a gap that differs by about 1 eV).", "The magnetic order is undecided, since the lowest states are too close to rank with confidence.", "The gap depends on the order: in r²SCAN+U and on the same k-points, another state, with opposed spins and no net moment, has a gap that is 0.09 eV wider.", "Occupations of the d shells' natural orbitals, out of 1 for each spin, with U = 2.7 eV on Mo: Mo, majority 0.99 × 2, 0.98, 0.24, 0.22 and minority 0.21, 0.19, 0.10, 0.09 × 2.", "The band gap is direct, at Γ. Both edges of the gap belong to the majority spin."]}, "run_times": {"relaxation_and_ground_state": ["The learned potential PET-MAD, first guess at the structure, which DFT may not use (10 atoms): 12 s on 4 vCPUs (Intel Xeon).", "r²SCAN+U single point, 9 runs (spin-polarised): from 8 s (10 atoms, 3×3×3 k-mesh, light settings) to 24 s (10 atoms, 6×6×6 k-mesh) on 4 vCPUs (Intel Xeon), summing to 2.2 min.", "r²SCAN+U single point (20 atoms, 108 k-points, spin-polarised): 20 s on 16 vCPUs (Intel Xeon).", "r²SCAN+U relaxation (10 atoms, 75 k-points, spin-polarised, 5 steps): 12 s on 16 vCPUs (Intel Xeon).", "r²SCAN+U single point (10 atoms, 3×3×3 k-mesh, light settings): 6 s on 4 vCPUs (Intel Xeon).", "r²SCAN+U single point with band energies (10 atoms, 6×6×6 k-mesh, bands at 34 k-points, spin-polarised): 31 s on 16 vCPUs (Intel Xeon).", "r²SCAN+U single point with band energies (10 atoms, 6×6×6 k-mesh, bands at 4 k-points, spin-polarised): 22 s on 4 vCPUs (Intel Xeon).", "Together these used 28 vCPU-minutes."]}}